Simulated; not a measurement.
{"material": "amorphous Ge₄₃As₉Te₂₅Se₂₃", "family": "infrared chalcogenide glasses", "design": {"base": "Ge", "second": "As", "second_percent": 9, "third": "Se", "third_percent": 23, "fourth": "Te", "fourth_percent": 25}, "nominal_atomic_percent": {"As": 9.0, "Ge": 43.0, "Se": 23.0, "Te": 25.0}, "method": "One cell of this glass, which learned potentials quenched from the melt and DFT then relaxed. One cell's values scatter about the glass's. The melts were cooled under a load, which was chosen to bring six trial glasses near their measured densities. So fast a quench leaves more disorder than a real glass has, and the composition may really crystallise or unmix. VASP then calculated the cells in r²SCAN+rVV10 at one k-point, without spin. A cell counts as relaxed if no force is over 0.15 eV/Å. A learned potential proposes how the ions follow a strain or a field, and directions in which it slides are pinned. That can leave one cell's modulus a fifth too high. The moduli are Voigt's averages, an upper bound. Neighbours are counted within 0.4 Å of the sum of their covalent radii but not across four-membered rings, and their means are over the atoms. The mean bond length averages each kind of bond's median. The formation energy is from the elements' crystals and molecules, whose runs had their own cutoff and k-meshes, with no correction. The electrons' responses are plain r²SCAN's. The spectrum is of independent electrons on a finer mesh, with the empty bands raised by HSE06's shift. Tauc's line is fitted where α is 100,000 to 400,000 per cm. The index is at 1550 nm, from that spectrum alone. The index leaves out the defects' absorption, below the Tauc gap or under 0.25 eV in r²SCAN. A nearly gapless cell's index can be a fifth from the others'.", "check_against_measurements": {"summary": "Against measurements on chalcogenide films and glasses, this method's mean error, and its root-mean-square error in a change, were: density 3% low and 4% (32 cases, and 1 with no value); Young's modulus 14% low and 20% (32 cases); index 7% high and 11% (18 cases); dielectric constant κ 4% high and 24% (8 cases, and 2 with no value); Tauc gap 22% low and 29% (27 cases). Over amorphous materials of all sorts, they were 1% high and 2% for 50 bond lengths, and 1% high and 13% for 53 coordination numbers. Between like materials the Tauc gap did no better than predicting no change. There were too few cases to judge dielectric constant κ. No formation energy or thermal conductivity was compared.", "properties": {"density": {"bar": "met", "least_change_taken_as_resolved": "10%"}, "Young's modulus": {"bar": "missed, with an error in a change of 20%, against a bar of 13% and 44% for predicting no change", "least_change_taken_as_resolved": "22%"}, "refractive index": {"bar": "missed, with an error in a change of 11%, against a bar of 3.5% and 22% for predicting no change", "least_change_taken_as_resolved": "13%"}, "mean bond length": {"bar": "missed, with an error in a change of 2.7% among films, against a bar of 2% and 22% for predicting no change", "least_change_taken_as_resolved": "4%"}, "mean coordination number": {"bar": "missed, with an error in a change of 13% (15% among films), against a bar of 10% and 69% for predicting no change", "least_change_taken_as_resolved": "17%"}}, "failed": {"Tauc gap, between like materials": "an error in a change of 29%, against a bar of 9% and 24% for predicting no change"}}, "atoms_in_the_cell": {"As": 10, "Ge": 43, "Se": 23, "Te": 25}, "density_g_per_cm3": 5.059, "youngs_modulus_gpa": 27.671, "mean_coordination": 2.95, "mean_bond_length_angstrom": 2.543, "formation_energy_ev_per_atom": -0.02, "static_dielectric_constant": 18.741, "refractive_index": 4.012, "tauc_gap_ev": 0.698, "bulk_modulus_gpa": 22.717, "shear_modulus_gpa": 10.667, "electronic_dielectric_constant": 12.723, "hse06_gap_between_levels_at_gamma_ev": 0.809, "failures": [], "structure_from_the_learned_potential": {"cubic_cell_side_angstrom": 14.281, "positions_angstrom": {"As": [[0.005, 1.533, 8.105], [5.783, 13.543, 9.045], [3.374, 0.785, 3.476], [11.929, 5.804, 8.936], [8.297, 5.662, 3.217], [14.132, 13.845, 13.762], [10.21, 7.609, 8.245], [5.129, 8.411, 1.965], [6.814, 8.059, 5.867], [7.989, 6.843, 13.902]], "Ge": [[4.147, 13.3, 10.876], [1.64, 13.373, 2.867], [7.131, 7.969, 3.404], [3.899, 11.865, 13.928], [0.417, 13.902, 11.301], [0.775, 5.786, 6.088], [1.695, 12.467, 0.579], [13.584, 7.728, 8.794], [7.992, 13.605, 6.814], [12.859, 7.457, 3.51], [10.072, 3.64, 8.918], [13.71, 10.431, 5.935], [0.12, 13.387, 7.486], [9.174, 8.159, 10.446], [1.764, 5.863, 10.026], [11.591, 12.969, 9.432], [6.359, 4.195, 3.203], [0.187, 2.138, 1.909], [9.241, 13.972, 0.536], [8.217, 10.471, 9.806], [12.859, 4.868, 6.774], [10.737, 3.217, 1.082], [3.056, 6.107, 12.162], [6.481, 4.11, 7.242], [7.826, 12.954, 10.391], [5.539, 6.704, 0.195], [8.092, 0.676, 2.667], [7.681, 11.397, 3.885], [10.534, 9.05, 0.024], [5.737, 10.551, 0.794], [9.417, 4.001, 4.946], [2.273, 12.669, 6.487], [14.214, 4.298, 13.561], [12.275, 12.213, 13.538], [5.876, 4.946, 10.602], [4.54, 5.677, 7.187], [5.372, 11.342, 7.984], [7.707, 13.005, 12.955], [6.783, 10.519, 6.036], [8.755, 4.853, 0.887], [12.732, 5.772, 11.518], [7.942, 6.16, 11.508], [4.091, 4.605, 0.829]], "Se": [[12.459, 9.754, 3.923], [0.784, 6.43, 3.751], [6.116, 12.36, 2.356], [4.798, 6.639, 9.322], [4.373, 4.041, 12.223], [7.417, 10.633, 13.329], [10.744, 12.344, 11.704], [11.02, 8.166, 11.943], [6.046, 9.6, 9.425], [10.123, 2.132, 3.135], [6.015, 2.94, 9.245], [12.66, 12.749, 6.045], [1.29, 2.283, 14.079], [8.544, 5.235, 7.631], [4.731, 7.831, 12.506], [1.06, 7.876, 7.172], [3.025, 11.0, 7.994], [0.375, 4.032, 10.967], [4.406, 5.419, 3.278], [10.735, 12.16, 1.103], [8.887, 9.539, 3.001], [0.289, 7.737, 10.939], [12.899, 3.945, 1.965]], "Te": [[2.479, 0.975, 10.491], [13.438, 14.174, 2.72], [9.251, 0.483, 8.976], [0.035, 11.842, 9.691], [4.037, 0.205, 5.99], [13.231, 9.785, 13.41], [1.82, 2.869, 3.733], [1.015, 9.991, 1.001], [9.695, 4.249, 11.501], [9.046, 11.037, 7.271], [10.805, 1.37, 13.524], [6.818, 2.979, 0.899], [1.897, 11.247, 4.333], [12.473, 2.328, 6.323], [9.502, 13.208, 4.398], [4.227, 7.888, 5.877], [11.771, 6.878, 1.193], [6.734, 2.446, 5.199], [12.738, 1.108, 10.238], [11.28, 6.203, 5.222], [5.236, 14.109, 13.24], [2.564, 4.058, 6.936], [11.946, 9.663, 8.366], [1.761, 6.18, 0.178], [3.202, 10.991, 11.595]]}}, "structure_relaxed_by_dft": {"cubic_cell_side_angstrom": 14.284, "positions_angstrom": {"As": [[0.06, 1.624, 8.149], [5.817, 13.339, 8.954], [3.972, 0.124, 3.338], [11.518, 5.49, 9.064], [8.367, 5.654, 2.817], [14.111, 14.081, 13.752], [10.325, 7.522, 8.339], [5.163, 8.353, 1.851], [6.716, 7.968, 5.639], [7.818, 6.829, 13.7]], "Ge": [[4.12, 13.192, 10.784], [1.828, 13.222, 2.889], [7.166, 7.884, 3.202], [3.875, 11.816, 13.925], [0.338, 14.064, 11.307], [0.589, 6.307, 6.334], [1.634, 12.534, 0.523], [13.71, 7.351, 9.151], [8.037, 13.248, 6.848], [12.712, 7.828, 3.613], [9.535, 3.873, 8.603], [13.602, 10.347, 6.117], [0.193, 13.448, 7.516], [9.152, 8.013, 10.467], [1.434, 5.519, 10.206], [11.6, 12.853, 9.392], [6.408, 4.235, 3.102], [0.808, 2.295, 2.293], [9.224, 14.069, 0.444], [8.252, 10.309, 9.758], [12.686, 5.195, 6.902], [10.976, 3.58, 0.614], [2.912, 5.994, 12.207], [6.24, 4.288, 7.053], [7.844, 12.795, 10.339], [5.462, 6.695, 0.037], [8.22, 0.976, 2.558], [7.787, 11.335, 3.837], [10.747, 9.176, 14.168], [5.778, 10.486, 0.714], [9.483, 4.085, 4.582], [2.326, 12.583, 6.489], [14.168, 4.547, 0.206], [12.235, 12.437, 13.524], [5.637, 5.021, 10.415], [4.198, 5.722, 7.0], [5.371, 11.129, 7.925], [7.73, 12.944, 12.901], [6.832, 10.408, 5.96], [8.633, 4.717, 0.418], [12.898, 5.23, 12.142], [7.71, 6.126, 11.333], [4.084, 4.668, 0.866]], "Se": [[12.141, 10.041, 4.156], [0.708, 7.346, 4.142], [6.178, 12.242, 2.32], [4.249, 6.571, 9.222], [4.397, 4.006, 12.2], [7.47, 10.564, 13.274], [10.73, 12.22, 11.691], [10.886, 7.821, 12.061], [6.069, 9.43, 9.418], [10.33, 2.418, 2.79], [5.9, 3.028, 9.048], [12.635, 12.71, 6.257], [1.266, 2.481, 14.25], [8.093, 5.659, 7.589], [4.514, 7.823, 12.412], [1.389, 8.042, 7.74], [2.997, 10.98, 8.118], [0.281, 3.621, 11.314], [4.534, 5.629, 3.281], [10.812, 12.393, 1.177], [8.941, 9.476, 2.871], [0.092, 7.351, 11.528], [13.763, 4.185, 2.65]], "Te": [[2.505, 0.973, 10.453], [13.93, 0.227, 3.349], [9.224, 0.282, 8.925], [0.085, 11.926, 9.787], [4.299, 14.162, 5.991], [13.254, 10.053, 13.106], [3.15, 2.536, 3.39], [0.763, 10.084, 0.91], [9.169, 3.996, 11.352], [9.162, 10.699, 7.218], [10.681, 1.429, 13.316], [6.672, 2.844, 0.853], [1.881, 11.096, 4.395], [12.818, 2.626, 6.204], [9.502, 13.231, 4.491], [4.121, 8.023, 5.744], [12.001, 7.088, 1.234], [6.721, 2.512, 5.124], [12.608, 1.108, 10.14], [11.133, 6.29, 5.104], [5.219, 14.022, 13.131], [2.15, 4.236, 6.469], [12.121, 9.505, 8.682], [1.936, 6.337, 0.387], [3.193, 10.902, 11.597]]}}, "run_times": ["melt and quench on a learned NEP in LAMMPS, and an anneal on PET-MAD-S 1.6, 6 runs (99 to 101 atoms): 895 to 1,108 s each on 4 vCPUs (AMD EPYC).", "r²SCAN+rVV10 relaxation in VASP, 6 runs (99 to 101 atoms): 705 to 2,129 s each on 16 vCPUs (AMD EPYC, Intel Xeon).", "r²SCAN response to a field in VASP, 2 runs (99 to 101 atoms): 2,669 to 2,919 s each on 16 vCPUs (AMD EPYC, Intel Xeon).", "r²SCAN+rVV10 force constants in VASP, 2 runs (99 to 101 atoms): 662 to 919 s each on 16 vCPUs (AMD EPYC).", "r²SCAN+rVV10 elastic constants in VASP, 6 runs (99 to 101 atoms): 764 to 1,498 s each on 16 vCPUs (AMD EPYC, Intel Xeon).", "HSE06 levels in VASP, 4 runs (99 to 101 atoms): 152 to 525 s each on 16 vCPUs (AMD EPYC, Intel Xeon).", "r²SCAN optical spectrum in VASP, 4 runs (99 to 101 atoms): 352 to 817 s each on 16 vCPUs (AMD EPYC, Intel Xeon).", "r²SCAN response to a field in VASP, with no result, 2 runs: 103 to 122 s each on 16 vCPUs (AMD EPYC)."]}